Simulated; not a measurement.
{"material": "amorphous Nd₀.₆Ti₀.₄O₁.₇ on GaN", "family": "amorphous insulators on GaN and silicon carbide", "design": {"channel": "GaN", "host": "Nd", "guest": "Ti", "share": 0.4, "nitrogen": 0}, "what": "one periodic stack of amorphous Nd₀.₆Ti₀.₄O₁.₇ and GaN(0001), with two interfaces", "formula": "Ga120Nd24Ti16H18N120O77", "method": "Quenched from the melt with the learned potential PET-MAD, and partly relaxed in r²SCAN (our DFT code) with the channel's inner planes held. The barriers use this stack's line-up, HSE06 edges for the channel, and dielectric-dependent PBE0 edges for the vibrating glass. The channel is two mirrored halves, whose backs are capped with hydrogen and face each other across a gap.", "check_against_measurements": {"summary": "Barriers for holes were compared with 18 photoemission values from three groups, mostly of simple oxides on GaN. A change of insulator within one group's values was 0.63 eV off, against 1.03 eV for predicting no change, but among the metal oxides alone it was hardly better than predicting no change. Barriers for electrons failed the same check (1.6 eV off, no better than no change), and oxynitrides, the interface's own dipole and the other properties are unchecked.", "properties": {"barrier for holes": {"bar": "missed, with an error in a change of 0.63 eV, where 0.5 was allowed and predicting no change gives 1.03", "least_change_taken_as_resolved": "0.65 eV"}}, "failed": {"barrier for electrons": "an error in a change of 1.63 eV, against a bar of 0.50 and 1.60 for predicting no change"}}, "known_limit": "Against 12 measured cases on GaN and SiC, ten of this method's conduction edges were within about 0.8 eV, as often high as low. MgO's was about 3 eV too low, and that of an oxide of Al and Ti 1.5 eV too high. So a change in the barrier for electrons between insulators was no better than predicting none. Where our DFT code holds a lanthanide's 4f shell in the core, it uses pslibrary's PAW files with an added f projector. That projector was set by agreement with VASP, so a repeat in VASP isn't wholly independent.", "caveats": ["The learned potential treated Nd as La. DFT has Nd with its 4f shell in the core, so the edges leave out any 4f levels.", "By our own rule, a cell is partly crystallised if its cations' strongest Bragg peak is over half a perfect crystal's. Glassy ones have 0.15 to 0.4 of it, and some lie between.", "The hybrid's gaps of these glasses can miss those of real films by about 2 eV either way. Silica's is 9.9 eV against a measured 8.9 (Afanas'ev and Stesmans, 2000), and MgO's barriers on GaN are 2.3 eV for holes and 0.1 for electrons, against a measured 1.2 and 2.8 (Supardan and colleagues, 2019)."], "quench_ps": 13.8, "partly_crystallised": false, "strongest_bragg_peak_of_the_cations": 0.285, "barriers_ev": {"electrons": 1.779, "holes": 0.26}, "r2scan_gap_at_one_k_point_ev": 1.721, "largest_force_left_ev_angstrom": 0.397, "structure_from_learned_potential": {"lattice_angstrom": [[9.567, 5.524, 0.0], [-9.567, 5.524, 0.0], [0.0, 0.0, 48.005]], "sites_fractional": [["Ga", 0.0019, 0.506, 0.5828], ["Ga", 0.1745, 0.8372, 0.5842], ["Ga", 0.9978, 0.9926, 0.5814], ["Ga", 0.1705, 0.3415, 0.5833], ["Ga", 0.3411, 0.6723, 0.5857], ["Ga", 0.3329, 0.1719, 0.5863], ["Ga", 0.5051, 0.5089, 0.5862], ["Ga", 0.6723, 0.8355, 0.5859], ["Ga", 0.5031, 0.0042, 0.5841], ["Ga", 0.6716, 0.3399, 0.5836], ["Ga", 0.8346, 0.6673, 0.5823], ["Ga", 0.8419, 0.1703, 0.5829], ["N", 0.1748, 0.6704, 0.5713], ["N", 0.3387, 0.0086, 0.5714], ["N", 0.1641, 0.1675, 0.5715], ["N", 0.3392, 0.5065, 0.5713], ["N", 0.5062, 0.8381, 0.5721], ["N", 0.5024, 0.3388, 0.5727], ["N", 0.669, 0.6708, 0.5706], ["N", 0.8338, 0.0001, 0.5706], ["N", 0.6713, 0.1708, 0.5716], ["N", 0.8345, 0.5019, 0.5695], ["N", 0.0061, 0.8302, 0.5701], ["N", 0.0028, 0.3392, 0.5702], ["Ga", 0.1684, 0.6673, 0.5304], ["Ga", 0.3342, 0.0017, 0.5306], ["Ga", 0.1669, 0.1671, 0.5305], ["Ga", 0.3347, 0.5015, 0.5306], ["Ga", 0.5009, 0.8336, 0.5308], ["Ga", 0.5, 0.3343, 0.5312], ["Ga", 0.6661, 0.667, 0.5303], ["Ga", 0.8324, 0.9993, 0.5299], ["Ga", 0.667, 0.1672, 0.5304], ["Ga", 0.8333, 0.4999, 0.5295], ["Ga", 0.0011, 0.8324, 0.5296], ["Ga", 0.0004, 0.3341, 0.5298], ["N", 0.0, 0.5, 0.517], ["N", 0.1667, 0.8333, 0.517], ["N", 0.0, 0.0, 0.517], ["N", 0.1667, 0.3333, 0.517], ["N", 0.3333, 0.6667, 0.517], ["N", 0.3333, 0.1667, 0.517], ["N", 0.5, 0.5, 0.517], ["N", 0.6667, 0.8333, 0.517], ["N", 0.5, 0.0, 0.517], ["N", 0.6667, 0.3333, 0.517], ["N", 0.8333, 0.6667, 0.517], ["N", 0.8333, 0.1667, 0.517], ["Ga", 0.0, 0.5, 0.4763], ["Ga", 0.1667, 0.8333, 0.4763], ["Ga", 0.0, 0.0, 0.4763], ["Ga", 0.1667, 0.3333, 0.4763], ["Ga", 0.3333, 0.6667, 0.4763], ["Ga", 0.3333, 0.1667, 0.4763], ["Ga", 0.5, 0.5, 0.4763], ["Ga", 0.6667, 0.8333, 0.4763], ["Ga", 0.5, 0.0, 0.4763], ["Ga", 0.6667, 0.3333, 0.4763], ["Ga", 0.8333, 0.6667, 0.4763], ["Ga", 0.8333, 0.1667, 0.4763], ["N", 0.1667, 0.6667, 0.4629], ["N", 0.3333, 1.0, 0.4629], ["N", 0.1667, 0.1667, 0.4629], ["N", 0.3333, 0.5, 0.4629], ["N", 0.5, 0.8333, 0.4629], ["N", 0.5, 0.3333, 0.4629], ["N", 0.6667, 0.6667, 0.4629], ["N", 0.8333, 1.0, 0.4629], ["N", 0.6667, 0.1667, 0.4629], ["N", 0.8333, 0.5, 0.4629], ["N", 0.0, 0.8333, 0.4629], ["N", 1.0, 0.3333, 0.4629], ["Ga", 0.1667, 0.6667, 0.4222], ["Ga", 0.3333, 1.0, 0.4222], ["Ga", 0.1667, 0.1667, 0.4222], ["Ga", 0.3333, 0.5, 0.4222], ["Ga", 0.5, 0.8333, 0.4222], ["Ga", 0.5, 0.3333, 0.4222], ["Ga", 0.6667, 0.6667, 0.4222], ["Ga", 0.8333, 1.0, 0.4222], ["Ga", 0.6667, 0.1667, 0.4222], ["Ga", 0.8333, 0.5, 0.4222], ["Ga", 0.0, 0.8333, 0.4222], ["Ga", 1.0, 0.3333, 0.4222], ["N", 0.0, 0.5, 0.4088], ["N", 0.1667, 0.8333, 0.4088], ["N", 0.0, 0.0, 0.4088], ["N", 0.1667, 0.3333, 0.4088], ["N", 0.3333, 0.6667, 0.4088], ["N", 0.3333, 0.1667, 0.4088], ["N", 0.5, 0.5, 0.4088], ["N", 0.6667, 0.8333, 0.4088], ["N", 0.5, 0.0, 0.4088], ["N", 0.6667, 0.3333, 0.4088], ["N", 0.8333, 0.6667, 0.4088], ["N", 0.8333, 0.1667, 0.4088], ["Ga", 0.0, 0.5, 0.3681], ["Ga", 0.1667, 0.8333, 0.3681], ["Ga", 0.0, 0.0, 0.3681], ["Ga", 0.1667, 0.3333, 0.3681], ["Ga", 0.3333, 0.6667, 0.3681], ["Ga", 0.3333, 0.1667, 0.3681], ["Ga", 0.5, 0.5, 0.3681], ["Ga", 0.6667, 0.8333, 0.3681], ["Ga", 0.5, 0.0, 0.3681], ["Ga", 0.6667, 0.3333, 0.3681], ["Ga", 0.8333, 0.6667, 0.3681], ["Ga", 0.8333, 0.1667, 0.3681], ["N", 0.1667, 0.6667, 0.3547], ["N", 0.3333, 1.0, 0.3547], ["N", 0.1667, 0.1667, 0.3547], ["N", 0.3333, 0.5, 0.3547], ["N", 0.5, 0.8333, 0.3547], ["N", 0.5, 0.3333, 0.3547], ["N", 0.6667, 0.6667, 0.3547], ["N", 0.8333, 1.0, 0.3547], ["N", 0.6667, 0.1667, 0.3547], ["N", 0.8333, 0.5, 0.3547], ["N", 0.0, 0.8333, 0.3547], ["N", 1.0, 0.3333, 0.3547], ["H", 0.3333, 1.0, 0.3335], ["H", 0.1667, 0.1667, 0.3335], ["H", 0.3333, 0.5, 0.3335], ["H", 0.5, 0.8333, 0.3335], ["H", 0.6667, 0.6667, 0.3335], ["H", 0.6667, 0.1667, 0.3335], ["H", 0.8333, 0.5, 0.3335], ["H", 0.0, 0.8333, 0.3335], ["H", 1.0, 0.3333, 0.3335], ["Ga", 0.0013, 0.4991, 0.9989], ["Ga", 0.1653, 0.8331, 0.9974], ["Ga", 0.9882, 0.986, 0.9993], ["Ga", 0.1619, 0.3203, 0.9968], ["Ga", 0.3319, 0.6649, 0.9989], ["Ga", 0.3392, 0.1629, 0.9993], ["Ga", 0.4993, 0.4982, 0.007], ["Ga", 0.662, 0.8258, 0.0013], ["Ga", 0.4993, 0.9915, 0.0008], ["Ga", 0.6677, 0.3327, 0.0008], ["Ga", 0.8326, 0.6586, 0.9999], ["Ga", 0.8313, 0.1636, 0.0075], ["N", 0.1657, 0.6651, 0.012], ["N", 0.3348, 0.9956, 0.013], ["N", 0.1643, 0.1562, 0.0116], ["N", 0.3272, 0.4927, 0.0115], ["N", 0.4972, 0.8262, 0.0147], ["N", 0.5008, 0.3316, 0.014], ["N", 0.6682, 0.6627, 0.0145], ["N", 0.8276, 0.9947, 0.0141], ["N", 0.6635, 0.1633, 0.0138], ["N", 0.8354, 0.4947, 0.014], ["N", 0.9966, 0.8258, 0.0133], ["N", 0.0016, 0.3313, 0.0124], ["Ga", 0.1666, 0.6676, 0.0532], ["Ga", 0.3326, 0.9986, 0.0537], ["Ga", 0.1664, 0.165, 0.053], ["Ga", 0.3307, 0.4995, 0.0541], ["Ga", 0.4993, 0.8324, 0.0546], ["Ga", 0.4998, 0.3314, 0.0551], ["Ga", 0.6688, 0.6674, 0.0553], ["Ga", 0.8333, 0.9978, 0.0552], ["Ga", 0.6645, 0.166, 0.0551], ["Ga", 0.8343, 0.5, 0.0542], ["Ga", 0.0004, 0.8323, 0.0537], ["Ga", 0.0024, 0.3356, 0.0544], ["N", 0.0, 0.5, 0.0674], ["N", 0.1667, 0.8333, 0.0674], ["N", 0.0, 0.0, 0.0674], ["N", 0.1667, 0.3333, 0.0674], ["N", 0.3333, 0.6667, 0.0674], ["N", 0.3333, 0.1667, 0.0674], ["N", 0.5, 0.5, 0.0674], ["N", 0.6667, 0.8333, 0.0674], ["N", 0.5, 0.0, 0.0674], ["N", 0.6667, 0.3333, 0.0674], ["N", 0.8333, 0.6667, 0.0674], ["N", 0.8333, 0.1667, 0.0674], ["Ga", 0.0, 0.5, 0.1082], ["Ga", 0.1667, 0.8333, 0.1082], ["Ga", 0.0, 0.0, 0.1082], ["Ga", 0.1667, 0.3333, 0.1082], ["Ga", 0.3333, 0.6667, 0.1082], ["Ga", 0.3333, 0.1667, 0.1082], ["Ga", 0.5, 0.5, 0.1082], ["Ga", 0.6667, 0.8333, 0.1082], ["Ga", 0.5, 0.0, 0.1082], ["Ga", 0.6667, 0.3333, 0.1082], ["Ga", 0.8333, 0.6667, 0.1082], ["Ga", 0.8333, 0.1667, 0.1082], ["N", 0.1667, 0.6667, 0.1215], ["N", 0.3333, 1.0, 0.1215], ["N", 0.1667, 0.1667, 0.1215], ["N", 0.3333, 0.5, 0.1215], ["N", 0.5, 0.8333, 0.1215], ["N", 0.5, 0.3333, 0.1215], ["N", 0.6667, 0.6667, 0.1215], ["N", 0.8333, 1.0, 0.1215], ["N", 0.6667, 0.1667, 0.1215], ["N", 0.8333, 0.5, 0.1215], ["N", 0.0, 0.8333, 0.1215], ["N", 1.0, 0.3333, 0.1215], ["Ga", 0.1667, 0.6667, 0.1623], ["Ga", 0.3333, 1.0, 0.1623], ["Ga", 0.1667, 0.1667, 0.1623], ["Ga", 0.3333, 0.5, 0.1623], ["Ga", 0.5, 0.8333, 0.1623], ["Ga", 0.5, 0.3333, 0.1623], ["Ga", 0.6667, 0.6667, 0.1623], ["Ga", 0.8333, 1.0, 0.1623], ["Ga", 0.6667, 0.1667, 0.1623], ["Ga", 0.8333, 0.5, 0.1623], ["Ga", 0.0, 0.8333, 0.1623], ["Ga", 1.0, 0.3333, 0.1623], ["N", 0.0, 0.5, 0.1756], ["N", 0.1667, 0.8333, 0.1756], ["N", 0.0, 0.0, 0.1756], ["N", 0.1667, 0.3333, 0.1756], ["N", 0.3333, 0.6667, 0.1756], ["N", 0.3333, 0.1667, 0.1756], ["N", 0.5, 0.5, 0.1756], ["N", 0.6667, 0.8333, 0.1756], ["N", 0.5, 0.0, 0.1756], ["N", 0.6667, 0.3333, 0.1756], ["N", 0.8333, 0.6667, 0.1756], ["N", 0.8333, 0.1667, 0.1756], ["Ga", 0.0, 0.5, 0.2164], ["Ga", 0.1667, 0.8333, 0.2164], ["Ga", 0.0, 0.0, 0.2164], ["Ga", 0.1667, 0.3333, 0.2164], ["Ga", 0.3333, 0.6667, 0.2164], ["Ga", 0.3333, 0.1667, 0.2164], ["Ga", 0.5, 0.5, 0.2164], ["Ga", 0.6667, 0.8333, 0.2164], ["Ga", 0.5, 0.0, 0.2164], ["Ga", 0.6667, 0.3333, 0.2164], ["Ga", 0.8333, 0.6667, 0.2164], ["Ga", 0.8333, 0.1667, 0.2164], ["N", 0.1667, 0.6667, 0.2297], ["N", 0.3333, 1.0, 0.2297], ["N", 0.1667, 0.1667, 0.2297], ["N", 0.3333, 0.5, 0.2297], ["N", 0.5, 0.8333, 0.2297], ["N", 0.5, 0.3333, 0.2297], ["N", 0.6667, 0.6667, 0.2297], ["N", 0.8333, 1.0, 0.2297], ["N", 0.6667, 0.1667, 0.2297], ["N", 0.8333, 0.5, 0.2297], ["N", 0.0, 0.8333, 0.2297], ["N", 1.0, 0.3333, 0.2297], ["H", 0.3333, 1.0, 0.251], ["H", 0.1667, 0.1667, 0.251], ["H", 0.3333, 0.5, 0.251], ["H", 0.5, 0.8333, 0.251], ["H", 0.6667, 0.6667, 0.251], ["H", 0.6667, 0.1667, 0.251], ["H", 0.8333, 0.5, 0.251], ["H", 0.0, 0.8333, 0.251], ["H", 1.0, 0.3333, 0.251], ["O", 0.9587, 0.9492, 0.672], ["O", 0.5258, 0.0175, 0.6236], ["O", 0.4446, 0.6982, 0.8583], ["Nd", 0.6058, 0.6738, 0.8311], ["O", 0.3789, 0.4444, 0.8386], ["Ti", 0.7352, 0.0219, 0.8849], ["O", 0.5551, 0.3323, 0.9001], ["O", 0.4786, 0.8641, 0.8117], ["Nd", 0.044, 0.0354, 0.8675], ["O", 0.5106, 0.8334, 0.6717], ["O", 0.5346, 0.9832, 0.9631], ["O", 0.7448, 0.5927, 0.8476], ["Nd", 0.0429, 0.3312, 0.9208], ["O", 0.1427, 0.8234, 0.7382], ["Nd", 0.8993, 0.3629, 0.7145], ["O", 0.8681, 0.7804, 0.729], ["Nd", 0.767, 0.4164, 0.8754], ["O", 0.668, 0.289, 0.7406], ["Nd", 0.1553, 0.0751, 0.9404], ["O", 0.0972, 0.3774, 0.7414], ["Ti", 0.5195, 0.6957, 0.6491], ["O", 0.8791, 0.6944, 0.7782], ["O", 0.2237, 0.5001, 0.8923], ["O", 0.6962, 0.3418, 0.6232], ["O", 0.0011, 0.8942, 0.9071], ["O", 0.6775, 0.3307, 0.9628], ["O", 0.7606, 0.8525, 0.7959], ["Nd", 0.053, 0.2009, 0.7765], ["O", 0.1776, 0.2206, 0.9022], ["O", 0.8741, 0.5886, 0.9118], ["O", 0.2984, 0.011, 0.9049], ["O", 0.6951, 0.7273, 0.6746], ["O", 0.3159, 0.2369, 0.7885], ["Ti", 0.2876, 0.2659, 0.8247], ["Nd", 0.5097, 0.3613, 0.7589], ["Nd", 0.5388, 0.0231, 0.6996], ["O", 0.6316, 0.7807, 0.9644], ["O", 0.3143, 0.1937, 0.6238], ["O", 0.2266, 0.7372, 0.872], ["Nd", 0.3503, 0.9711, 0.8613], ["O", 0.819, 0.1521, 0.7788], ["Ti", 0.8428, 0.8049, 0.6439], ["O", 0.6475, 0.8012, 0.7404], ["O", 0.9341, 0.4593, 0.6697], ["O", 0.6922, 0.4677, 0.6714], ["Nd", 0.4454, 0.6226, 0.7213], ["Nd", 0.1263, 0.8755, 0.6898], ["O", 0.6864, 0.9336, 0.918], ["Nd", 0.3418, 0.8762, 0.779], ["Ti", 0.7536, 0.6098, 0.6973], ["Ti", 0.7342, 0.7411, 0.7666], ["O", 0.1174, 0.8974, 0.842], ["O", 0.9814, 0.5259, 0.7566], ["Nd", 0.8288, 0.956, 0.7102], ["Nd", 0.6901, 0.0308, 0.8191], ["O", 0.1627, 0.8593, 0.96], ["O", 0.9941, 0.536, 0.6203], ["Nd", 0.7839, 0.7696, 0.9301], ["Ti", 0.5086, 0.8226, 0.9445], ["O", 0.3218, 0.1809, 0.8531], ["Nd", 0.0901, 0.1545, 0.6443], ["Ti", 0.1453, 0.5323, 0.7683], ["O", 0.2463, 0.1988, 0.6838], ["Ti", 0.8582, 0.5267, 0.6456], ["Ti", 0.345, 0.8622, 0.646], ["Nd", 0.1539, 0.51, 0.6531], ["O", 0.9232, 0.705, 0.6655], ["O", 0.164, 0.3617, 0.621], ["O", 0.9138, 0.1599, 0.8871], ["O", 0.6114, 0.5361, 0.7215], ["O", 0.8077, 0.6185, 0.9625], ["O", 0.7632, 0.1185, 0.7227], ["O", 0.0749, 0.3046, 0.6851], ["O", 0.5068, 0.9845, 0.7457], ["O", 0.571, 0.1378, 0.7914], ["Nd", 0.1898, 0.5442, 0.8396], ["O", 0.8109, 0.3276, 0.9178], ["O", 0.962, 0.4951, 0.8468], ["O", 0.5865, 0.581, 0.7803], ["O", 0.1567, 0.4229, 0.7956], ["O", 0.9665, 0.945, 0.619], ["O", 0.9953, 0.4975, 0.9593], ["O", 0.6834, 0.8153, 0.6251], ["O", 0.4, 0.5457, 0.6726], ["O", 0.3703, 0.7019, 0.6257], ["O", 0.3601, 0.0023, 0.6707], ["O", 0.3749, 0.1752, 0.9618], ["Ti", 0.665, 0.1448, 0.7599], ["O", 0.0985, 0.1872, 0.8266], ["Nd", 0.4584, 0.3542, 0.6558], ["Ti", 0.3806, 0.6809, 0.8927], ["O", 0.7611, 0.9194, 0.8574], ["O", 0.5001, 0.6437, 0.9124], ["O", 0.1351, 0.2863, 0.9595], ["O", 0.5032, 0.534, 0.6245], ["O", 0.8906, 0.5793, 0.7135], ["Nd", 0.9682, 0.6861, 0.824], ["Nd", 0.5229, 0.1496, 0.9304], ["Nd", 0.1371, 0.7687, 0.9169], ["O", 0.1583, 0.6663, 0.7995], ["O", 0.2213, 0.8544, 0.6215], ["O", 0.3469, 0.6894, 0.961], ["O", 0.8446, 0.1683, 0.6219], ["O", 0.3086, 0.6683, 0.7533], ["O", 0.4097, 0.8382, 0.9132], ["Nd", 0.3922, 0.3884, 0.8891], ["O", 0.2177, 0.7348, 0.6713], ["O", 0.7039, 0.1866, 0.6709], ["Ti", 0.833, 0.4709, 0.9431], ["O", 0.8152, 0.6519, 0.6205], ["Ti", 0.1757, 0.2643, 0.7112], ["Ti", 0.6945, 0.1759, 0.6349], ["Ti", 0.968, 0.6852, 0.746], ["O", 0.9407, 0.9518, 0.9625], ["O", 0.6255, 0.0848, 0.8674], ["O", 0.0571, 0.1068, 0.7304], ["O", 0.3388, 0.3755, 0.7311]]}, "structure_after_r2scan": {"lattice_angstrom": [[9.567, 5.524, 0.0], [-9.567, 5.524, 0.0], [0.0, 0.0, 48.005]], "sites_fractional": [["Ga", 0.0006, 0.5074, 0.5839], ["Ga", 0.1723, 0.8396, 0.5847], ["Ga", 0.9969, 0.9953, 0.5825], ["Ga", 0.1684, 0.343, 0.5848], ["Ga", 0.3384, 0.6743, 0.5866], ["Ga", 0.3313, 0.1753, 0.588], ["Ga", 0.5035, 0.5114, 0.5868], ["Ga", 0.6709, 0.8375, 0.5861], ["Ga", 0.5015, 0.006, 0.5853], ["Ga", 0.6714, 0.3405, 0.584], ["Ga", 0.8335, 0.6694, 0.5829], ["Ga", 0.8402, 0.171, 0.5834], ["N", 0.1728, 0.6723, 0.5717], ["N", 0.3378, 0.0116, 0.5721], ["N", 0.1635, 0.1701, 0.5721], ["N", 0.3368, 0.508, 0.5719], ["N", 0.5043, 0.8396, 0.5726], ["N", 0.5019, 0.3409, 0.5734], ["N", 0.6678, 0.6724, 0.5708], ["N", 0.8329, 0.0015, 0.5707], ["N", 0.6699, 0.1712, 0.5716], ["N", 0.834, 0.5041, 0.5699], ["N", 0.0043, 0.833, 0.5704], ["N", 0.0014, 0.3406, 0.5707], ["Ga", 0.1682, 0.6675, 0.5309], ["Ga", 0.3343, 0.0024, 0.5312], ["Ga", 0.1668, 0.1675, 0.5311], ["Ga", 0.3342, 0.5016, 0.5311], ["Ga", 0.5006, 0.8339, 0.5313], ["Ga", 0.4997, 0.3344, 0.5317], ["Ga", 0.666, 0.6671, 0.5306], ["Ga", 0.8324, 0.9995, 0.5302], ["Ga", 0.6668, 0.167, 0.5307], ["Ga", 0.8334, 0.5003, 0.5299], ["Ga", 0.0009, 0.8328, 0.53], ["Ga", 0.0005, 0.3345, 0.5304], ["N", 0.0, 0.5, 0.517], ["N", 0.1667, 0.8333, 0.517], ["N", 0.0, 0.0, 0.517], ["N", 0.1667, 0.3333, 0.517], ["N", 0.3333, 0.6667, 0.517], ["N", 0.3333, 0.1667, 0.517], ["N", 0.5, 0.5, 0.517], ["N", 0.6667, 0.8333, 0.517], ["N", 0.5, 0.0, 0.517], ["N", 0.6667, 0.3333, 0.517], ["N", 0.8333, 0.6667, 0.517], ["N", 0.8333, 0.1667, 0.517], ["Ga", 0.0, 0.5, 0.4763], ["Ga", 0.1667, 0.8333, 0.4763], ["Ga", 0.0, 0.0, 0.4763], ["Ga", 0.1667, 0.3333, 0.4763], ["Ga", 0.3333, 0.6667, 0.4763], ["Ga", 0.3333, 0.1667, 0.4763], ["Ga", 0.5, 0.5, 0.4763], ["Ga", 0.6667, 0.8333, 0.4763], ["Ga", 0.5, 0.0, 0.4763], ["Ga", 0.6667, 0.3333, 0.4763], ["Ga", 0.8333, 0.6667, 0.4763], ["Ga", 0.8333, 0.1667, 0.4763], ["N", 0.1667, 0.6667, 0.4629], ["N", 0.3333, 1.0, 0.4629], ["N", 0.1667, 0.1667, 0.4629], ["N", 0.3333, 0.5, 0.4629], ["N", 0.5, 0.8333, 0.4629], ["N", 0.5, 0.3333, 0.4629], ["N", 0.6667, 0.6667, 0.4629], ["N", 0.8333, 1.0, 0.4629], ["N", 0.6667, 0.1667, 0.4629], ["N", 0.8333, 0.5, 0.4629], ["N", 0.0, 0.8333, 0.4629], ["N", 1.0, 0.3333, 0.4629], ["Ga", 0.1667, 0.6667, 0.4222], ["Ga", 0.3333, 1.0, 0.4222], ["Ga", 0.1667, 0.1667, 0.4222], ["Ga", 0.3333, 0.5, 0.4222], ["Ga", 0.5, 0.8333, 0.4222], ["Ga", 0.5, 0.3333, 0.4222], ["Ga", 0.6667, 0.6667, 0.4222], ["Ga", 0.8333, 1.0, 0.4222], ["Ga", 0.6667, 0.1667, 0.4222], ["Ga", 0.8333, 0.5, 0.4222], ["Ga", 0.0, 0.8333, 0.4222], ["Ga", 1.0, 0.3333, 0.4222], ["N", 0.0, 0.5, 0.4088], ["N", 0.1667, 0.8333, 0.4088], ["N", 0.0, 0.0, 0.4088], ["N", 0.1667, 0.3333, 0.4088], ["N", 0.3333, 0.6667, 0.4088], ["N", 0.3333, 0.1667, 0.4088], ["N", 0.5, 0.5, 0.4088], ["N", 0.6667, 0.8333, 0.4088], ["N", 0.5, 0.0, 0.4088], ["N", 0.6667, 0.3333, 0.4088], ["N", 0.8333, 0.6667, 0.4088], ["N", 0.8333, 0.1667, 0.4088], ["Ga", 0.0, 0.5, 0.3681], ["Ga", 0.1667, 0.8333, 0.3681], ["Ga", 0.0, 0.0, 0.3681], ["Ga", 0.1667, 0.3333, 0.3681], ["Ga", 0.3333, 0.6667, 0.3681], ["Ga", 0.3333, 0.1667, 0.3681], ["Ga", 0.5, 0.5, 0.3681], ["Ga", 0.6667, 0.8333, 0.3681], ["Ga", 0.5, 0.0, 0.3681], ["Ga", 0.6667, 0.3333, 0.3681], ["Ga", 0.8333, 0.6667, 0.3681], ["Ga", 0.8333, 0.1667, 0.3681], ["N", 0.1667, 0.6667, 0.3547], ["N", 0.3333, 1.0, 0.3547], ["N", 0.1667, 0.1667, 0.3547], ["N", 0.3333, 0.5, 0.3547], ["N", 0.5, 0.8333, 0.3547], ["N", 0.5, 0.3333, 0.3547], ["N", 0.6667, 0.6667, 0.3547], ["N", 0.8333, 1.0, 0.3547], ["N", 0.6667, 0.1667, 0.3547], ["N", 0.8333, 0.5, 0.3547], ["N", 0.0, 0.8333, 0.3547], ["N", 1.0, 0.3333, 0.3547], ["H", 0.3333, 1.0, 0.3335], ["H", 0.1667, 0.1667, 0.3335], ["H", 0.3333, 0.5, 0.3335], ["H", 0.5, 0.8333, 0.3335], ["H", 0.6667, 0.6667, 0.3335], ["H", 0.6667, 0.1667, 0.3335], ["H", 0.8333, 0.5, 0.3335], ["H", 0.0, 0.8333, 0.3335], ["H", 1.0, 0.3333, 0.3335], ["Ga", 0.0028, 0.5017, 0.9987], ["Ga", 0.1649, 0.8345, 0.9952], ["Ga", 0.989, 0.9869, 0.9983], ["Ga", 0.1592, 0.3197, 0.9952], ["Ga", 0.3326, 0.6648, 0.0004], ["Ga", 0.3367, 0.1646, 0.998], ["Ga", 0.4987, 0.4984, 0.006], ["Ga", 0.6629, 0.8281, 0.0003], ["Ga", 0.4987, 0.9951, 0.0004], ["Ga", 0.6689, 0.3348, 0.9997], ["Ga", 0.8323, 0.6602, 0.9992], ["Ga", 0.8322, 0.1651, 0.0066], ["N", 0.1666, 0.6682, 0.0121], ["N", 0.3335, 0.9978, 0.0124], ["N", 0.1633, 0.1577, 0.0113], ["N", 0.326, 0.4904, 0.012], ["N", 0.4995, 0.8309, 0.0146], ["N", 0.501, 0.332, 0.0134], ["N", 0.6669, 0.6641, 0.014], ["N", 0.8289, 0.9965, 0.0138], ["N", 0.6645, 0.1653, 0.0135], ["N", 0.8356, 0.4963, 0.0138], ["N", 0.9972, 0.8267, 0.0128], ["N", 0.0018, 0.3329, 0.0124], ["Ga", 0.1663, 0.6684, 0.053], ["Ga", 0.332, 0.9987, 0.053], ["Ga", 0.1662, 0.1652, 0.0524], ["Ga", 0.3304, 0.4984, 0.0539], ["Ga", 0.5, 0.8334, 0.0544], ["Ga", 0.4997, 0.3313, 0.0544], ["Ga", 0.6686, 0.6676, 0.0547], ["Ga", 0.8334, 0.9981, 0.0547], ["Ga", 0.6647, 0.1663, 0.0546], ["Ga", 0.8342, 0.5002, 0.0538], ["Ga", 0.0006, 0.8323, 0.0531], ["Ga", 0.0025, 0.3358, 0.0539], ["N", 0.0, 0.5, 0.0674], ["N", 0.1667, 0.8333, 0.0674], ["N", 0.0, 0.0, 0.0674], ["N", 0.1667, 0.3333, 0.0674], ["N", 0.3333, 0.6667, 0.0674], ["N", 0.3333, 0.1667, 0.0674], ["N", 0.5, 0.5, 0.0674], ["N", 0.6667, 0.8333, 0.0674], ["N", 0.5, 0.0, 0.0674], ["N", 0.6667, 0.3333, 0.0674], ["N", 0.8333, 0.6667, 0.0674], ["N", 0.8333, 0.1667, 0.0674], ["Ga", 0.0, 0.5, 0.1082], ["Ga", 0.1667, 0.8333, 0.1082], ["Ga", 0.0, 0.0, 0.1082], ["Ga", 0.1667, 0.3333, 0.1082], ["Ga", 0.3333, 0.6667, 0.1082], ["Ga", 0.3333, 0.1667, 0.1082], ["Ga", 0.5, 0.5, 0.1082], ["Ga", 0.6667, 0.8333, 0.1082], ["Ga", 0.5, 0.0, 0.1082], ["Ga", 0.6667, 0.3333, 0.1082], ["Ga", 0.8333, 0.6667, 0.1082], ["Ga", 0.8333, 0.1667, 0.1082], ["N", 0.1667, 0.6667, 0.1215], ["N", 0.3333, 1.0, 0.1215], ["N", 0.1667, 0.1667, 0.1215], ["N", 0.3333, 0.5, 0.1215], ["N", 0.5, 0.8333, 0.1215], ["N", 0.5, 0.3333, 0.1215], ["N", 0.6667, 0.6667, 0.1215], ["N", 0.8333, 1.0, 0.1215], ["N", 0.6667, 0.1667, 0.1215], ["N", 0.8333, 0.5, 0.1215], ["N", 0.0, 0.8333, 0.1215], ["N", 1.0, 0.3333, 0.1215], ["Ga", 0.1667, 0.6667, 0.1623], ["Ga", 0.3333, 1.0, 0.1623], ["Ga", 0.1667, 0.1667, 0.1623], ["Ga", 0.3333, 0.5, 0.1623], ["Ga", 0.5, 0.8333, 0.1623], ["Ga", 0.5, 0.3333, 0.1623], ["Ga", 0.6667, 0.6667, 0.1623], ["Ga", 0.8333, 1.0, 0.1623], ["Ga", 0.6667, 0.1667, 0.1623], ["Ga", 0.8333, 0.5, 0.1623], ["Ga", 0.0, 0.8333, 0.1623], ["Ga", 1.0, 0.3333, 0.1623], ["N", 0.0, 0.5, 0.1756], ["N", 0.1667, 0.8333, 0.1756], ["N", 0.0, 0.0, 0.1756], ["N", 0.1667, 0.3333, 0.1756], ["N", 0.3333, 0.6667, 0.1756], ["N", 0.3333, 0.1667, 0.1756], ["N", 0.5, 0.5, 0.1756], ["N", 0.6667, 0.8333, 0.1756], ["N", 0.5, 0.0, 0.1756], ["N", 0.6667, 0.3333, 0.1756], ["N", 0.8333, 0.6667, 0.1756], ["N", 0.8333, 0.1667, 0.1756], ["Ga", 0.0, 0.5, 0.2164], ["Ga", 0.1667, 0.8333, 0.2164], ["Ga", 0.0, 0.0, 0.2164], ["Ga", 0.1667, 0.3333, 0.2164], ["Ga", 0.3333, 0.6667, 0.2164], ["Ga", 0.3333, 0.1667, 0.2164], ["Ga", 0.5, 0.5, 0.2164], ["Ga", 0.6667, 0.8333, 0.2164], ["Ga", 0.5, 0.0, 0.2164], ["Ga", 0.6667, 0.3333, 0.2164], ["Ga", 0.8333, 0.6667, 0.2164], ["Ga", 0.8333, 0.1667, 0.2164], ["N", 0.1667, 0.6667, 0.2297], ["N", 0.3333, 1.0, 0.2297], ["N", 0.1667, 0.1667, 0.2297], ["N", 0.3333, 0.5, 0.2297], ["N", 0.5, 0.8333, 0.2297], ["N", 0.5, 0.3333, 0.2297], ["N", 0.6667, 0.6667, 0.2297], ["N", 0.8333, 1.0, 0.2297], ["N", 0.6667, 0.1667, 0.2297], ["N", 0.8333, 0.5, 0.2297], ["N", 0.0, 0.8333, 0.2297], ["N", 1.0, 0.3333, 0.2297], ["H", 0.3333, 1.0, 0.251], ["H", 0.1667, 0.1667, 0.251], ["H", 0.3333, 0.5, 0.251], ["H", 0.5, 0.8333, 0.251], ["H", 0.6667, 0.6667, 0.251], ["H", 0.6667, 0.1667, 0.251], ["H", 0.8333, 0.5, 0.251], ["H", 0.0, 0.8333, 0.251], ["H", 1.0, 0.3333, 0.251], ["O", 0.9507, 0.9521, 0.6724], ["O", 0.5219, 0.0233, 0.6247], ["O", 0.4708, 0.7223, 0.8595], ["Nd", 0.5983, 0.6459, 0.8337], ["O", 0.3665, 0.4519, 0.8381], ["Ti", 0.7147, 0.9998, 0.8828], ["O", 0.5506, 0.3122, 0.8948], ["O", 0.4143, 0.793, 0.8107], ["Nd", 0.0228, 0.0353, 0.8656], ["O", 0.5001, 0.8378, 0.6737], ["O", 0.5238, 0.9912, 0.962], ["O", 0.7549, 0.5877, 0.8473], ["Nd", 0.0519, 0.3356, 0.9175], ["O", 0.1278, 0.7992, 0.7364], ["Nd", 0.8765, 0.345, 0.7141], ["O", 0.8779, 0.7715, 0.7211], ["Nd", 0.7831, 0.4308, 0.8757], ["O", 0.6069, 0.2344, 0.7397], ["Nd", 0.1453, 0.0685, 0.9378], ["O", 0.0588, 0.3532, 0.7425], ["Ti", 0.5137, 0.7053, 0.6493], ["O", 0.879, 0.7103, 0.777], ["O", 0.2463, 0.5092, 0.8906], ["O", 0.7019, 0.3419, 0.623], ["O", 0.9974, 0.8944, 0.9055], ["O", 0.6793, 0.331, 0.9618], ["O", 0.7166, 0.8212, 0.8006], ["Nd", 0.0148, 0.1899, 0.7772], ["O", 0.163, 0.2128, 0.9002], ["O", 0.8788, 0.5975, 0.912], ["O", 0.3023, 0.0158, 0.9043], ["O", 0.6835, 0.7338, 0.674], ["O", 0.3014, 0.2465, 0.7856], ["Ti", 0.2662, 0.2747, 0.821], ["Nd", 0.4824, 0.3574, 0.7538], ["Nd", 0.53, 0.0325, 0.6988], ["O", 0.6417, 0.8023, 0.963], ["O", 0.3108, 0.2053, 0.6251], ["O", 0.2165, 0.7654, 0.8653], ["Nd", 0.3408, 0.9945, 0.8583], ["O", 0.779, 0.1155, 0.7823], ["Ti", 0.8359, 0.81, 0.6445], ["O", 0.6526, 0.786, 0.742], ["O", 0.9277, 0.4667, 0.6716], ["O", 0.6765, 0.4661, 0.6685], ["Nd", 0.4416, 0.6395, 0.7191], ["Nd", 0.1076, 0.8685, 0.691], ["O", 0.6323, 0.8735, 0.912], ["Nd", 0.3178, 0.8461, 0.7742], ["Ti", 0.7406, 0.6036, 0.697], ["Ti", 0.7135, 0.7221, 0.7711], ["O", 0.1029, 0.911, 0.8412], ["O", 0.9575, 0.5101, 0.7558], ["Nd", 0.8216, 0.9472, 0.7109], ["Nd", 0.6304, 0.9696, 0.8184], ["O", 0.1619, 0.8599, 0.958], ["O", 0.9925, 0.5351, 0.6214], ["Nd", 0.7868, 0.766, 0.9297], ["Ti", 0.5, 0.828, 0.9462], ["O", 0.3114, 0.1912, 0.8486], ["Nd", 0.0879, 0.158, 0.646], ["Ti", 0.1224, 0.5153, 0.7685], ["O", 0.2363, 0.2124, 0.685], ["Ti", 0.8505, 0.5258, 0.6462], ["Ti", 0.3292, 0.8613, 0.6476], ["Nd", 0.1423, 0.5092, 0.6541], ["O", 0.9086, 0.7007, 0.6672], ["O", 0.1575, 0.3628, 0.6224], ["O", 0.8858, 0.1353, 0.8927], ["O", 0.5815, 0.5302, 0.7178], ["O", 0.8001, 0.6172, 0.9624], ["O", 0.7516, 0.1063, 0.7247], ["O", 0.0559, 0.3064, 0.6856], ["O", 0.4953, 0.9353, 0.7418], ["O", 0.5155, 0.0638, 0.7897], ["Nd", 0.2292, 0.5936, 0.8377], ["O", 0.8296, 0.3407, 0.9173], ["O", 0.9801, 0.5105, 0.8498], ["O", 0.579, 0.5524, 0.7827], ["O", 0.1414, 0.4151, 0.7963], ["O", 0.9658, 0.954, 0.6201], ["O", 0.999, 0.5027, 0.9598], ["O", 0.6795, 0.8231, 0.6253], ["O", 0.3861, 0.5528, 0.6722], ["O", 0.3614, 0.7068, 0.6265], ["O", 0.3415, 0.9982, 0.6732], ["O", 0.3646, 0.1818, 0.9603], ["Ti", 0.632, 0.1018, 0.759], ["O", 0.0776, 0.1778, 0.8244], ["Nd", 0.442, 0.3731, 0.6575], ["Ti", 0.4215, 0.6731, 0.8949], ["O", 0.7662, 0.9194, 0.8557], ["O", 0.5221, 0.5934, 0.9067], ["O", 0.1238, 0.2804, 0.9583], ["O", 0.4985, 0.5441, 0.6247], ["O", 0.8286, 0.5309, 0.7177], ["Nd", 0.9793, 0.6902, 0.826], ["Nd", 0.513, 0.1613, 0.93], ["Nd", 0.1418, 0.7746, 0.9118], ["O", 0.1327, 0.6564, 0.7966], ["O", 0.2131, 0.8598, 0.6221], ["O", 0.3576, 0.6793, 0.9634], ["O", 0.841, 0.1656, 0.6223], ["O", 0.2843, 0.6409, 0.7512], ["O", 0.3742, 0.7887, 0.916], ["Nd", 0.3807, 0.3658, 0.8849], ["O", 0.2008, 0.731, 0.6713], ["O", 0.7085, 0.189, 0.6723], ["Ti", 0.8397, 0.4742, 0.9424], ["O", 0.8167, 0.6598, 0.621], ["Ti", 0.1538, 0.2683, 0.7129], ["Ti", 0.6937, 0.1764, 0.6359], ["Ti", 0.9475, 0.6689, 0.7448], ["O", 0.9409, 0.9497, 0.9619], ["O", 0.6048, 0.0555, 0.8632], ["O", 0.0401, 0.1026, 0.7319], ["O", 0.3173, 0.3935, 0.7303]]}, "definitions": "The barrier for holes is the channel's valence edge less the insulator's, and that for electrons is the insulator's conduction edge less the channel's. By our own rule, the glass's valence edge passes over one filled level for every 20 anions, which in oxides usually puts it 0.2 to 0.7 eV under the highest, and with nitrogen can put it further. Its conduction edge passes over up to as many empty levels that are spread over fewer than ten atoms.", "run_times": ["r²SCAN and HSE06 on the channel's crystal in our DFT code (4 atoms): 11 s on 16 vCPUs (Intel Xeon).", "melt, quench and vibrations of the glass with PET-MAD, 6 runs (100 atoms): 1,339 to 1,452 s each on 4 vCPUs (AMD EPYC).", "r²SCAN relaxation of the glass in our DFT code, 6 runs (100 atoms): 347 to 812 s each on 16 vCPUs (AMD EPYC, Intel Xeon).", "levels of the glass in our DFT code, once with HSE06 and twice with dielectric-dependent PBE0, 6 runs (100 atoms): 278 to 523 s each on 16 vCPUs (AMD EPYC, Intel Xeon).", "melt and quench of the insulator on the channel with PET-MAD, 10 runs (285 atoms): 710 to 1,523 s each on 16 vCPUs (AMD EPYC, Intel Xeon).", "r²SCAN relaxation of the stack in our DFT code, 10 runs (375 atoms): 509 to 1,657 s each on 16 vCPUs (AMD EPYC, Intel Xeon)."]}